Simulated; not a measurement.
{"formula": "Tm2O2(CN2)", "space_group": "P-3m1", "property": "Seebeck coefficient against doping and temperature", "of": {"carriers": "electrons"}, "method": {"name": "Boltzmann equation at a constant relaxation time, on HSE06's bands without spin–orbit coupling, as our own script fitted them to its levels and r²SCAN's", "program": "Our DFT code and BoltzTraP2 26.3.1", "known_error": "In our only tests with gaps over 1 eV in r²SCAN, on three oxides and TiCoSb, whose gaps reach 2.2 eV, it fell short of all 14 measured coefficients, typically by a third. Those tests were with spin–orbit coupling. Our checks add no k-points between the lines that a note describes, so a value can occasionally be off by several times what they show, above all where many bands cross near an edge, as in a supercell."}, "notes": ["Each mass is that of one parabolic band with as many electrons and the same conductivity or Seebeck coefficient.", "The values without an axis are for grains of all orientations side by side.", "While one sign of carrier conducts, the coefficient depends on how the relaxation time changes with energy, and not on its length. The second set of values has scattering in proportion to the density of states, which in doped crystals missed measurements by more, nearly always falling short, and sometimes had the wrong sign.", "The highest power factor is sought among the dopings of 10¹⁷ to 10²¹ per cm³ that give the coefficient the carriers' own sign, and leave the Fermi level within 0.5 eV of the gap.", "Doping only moves the Fermi level in the static crystal's bands, which is crude at 10²¹ per cm³. Phonon drag and polarons are left out, and whether the crystal can be so doped or so heated isn't calculated.", "The remaining notes are on the crystal's structure and ground state.", "Tm is calculated as trivalent, with its 4f electrons held in the core, so their moment and levels are left out. Its PAW file is pslibrary's, regenerated with an added f projector that was set by agreement with VASP.", "Tm's empty 4f level may really lie below the conduction band, and narrow the gap.", "The gap in r²SCAN is usually too narrow, unless a real 4f level lies inside it."], "caution": "Some of these results are doubtful; see the notes after them.", "values": {"net_doping_per_cm3": [1e+18, 1e+19, 1e+20, 1e+21], "seebeck_coefficient_microvolt_per_K": {"300 K": [-447, -254, -95, -20], "600 K": [-542, -345, -164, -45], "900 K": [-598, -401, -212, -75]}, "seebeck_coefficient_with_scattering_by_density_of_states_microvolt_per_K": {"300 K": [-398, -207, -58, -11], "600 K": [-486, -290, -114, -12], "900 K": [-540, -343, -158, -19]}, "seebeck_coefficient_by_axis_microvolt_per_K": {"a": {"300 K": [-449, -256, -98, -21], "600 K": [-547, -351, -170, -47], "900 K": [-605, -408, -219, -77]}, "c": {"300 K": [-439, -245, -80, -7], "600 K": [-517, -320, -132, -22], "900 K": [-559, -362, -169, -45]}}, "conductivity_over_relaxation_time_1e18_per_ohm_m_s": {"300 K": [0.041, 0.41, 3.9, 29], "600 K": [0.039, 0.39, 3.7, 28], "900 K": [0.036, 0.36, 3.5, 27]}, "conductivity_over_relaxation_time_by_axis_1e18_per_ohm_m_s": {"a": {"300 K": [0.05, 0.5, 4.9, 41], "600 K": [0.049, 0.48, 4.7, 40], "900 K": [0.047, 0.47, 4.6, 38]}, "c": {"300 K": [0.024, 0.23, 2.0, 5.3], "600 K": [0.02, 0.2, 1.7, 5.4], "900 K": [0.016, 0.16, 1.4, 5.5]}}, "fermi_level_above_the_conduction_band_bottom_eV": {"300 K": [-0.07, 0.0, 0.1, 0.43], "600 K": [-0.2, -0.07, 0.08, 0.42], "900 K": [-0.35, -0.17, 0.04, 0.4]}, "conductivity_mass_in_electron_masses": {"300 K": [0.68, 0.69, 0.72, 0.97], "600 K": [0.72, 0.73, 0.76, 0.99], "900 K": [0.77, 0.78, 0.8, 1.0]}, "seebeck_mass_in_electron_masses": {"300 K": [0.7, 0.7, 0.73, 0.66], "600 K": [0.73, 0.73, 0.75, 0.76], "900 K": [0.75, 0.75, 0.77, 0.86]}, "highest_power_factor_over_relaxation_time_1e10_W_per_m_K2_s": {"300 K": 3.6, "600 K": 10, "900 K": 18}, "doping_at_that_power_factor_per_cm3": {"300 K": 5e+19, "600 K": 2e+20, "900 K": 3e+20}, "seebeck_coefficient_at_that_power_factor_microvolt_per_K": {"300 K": -130, "600 K": -134, "900 K": -144}, "gap_of_these_bands_eV": 5.27}, "structure": {"cell": {"a": 3.628, "c": 8.085}, "sites": [["Tm", "2d", "1/3", "2/3", 0.3242], ["C", "1a", 0, 0, 0], ["O", "2d", "1/3", "2/3", 0.6024], ["N", "2c", 0, 0, 0.1517]], "relaxed_in": "r²SCAN", "starting_structure": "a calculated one from the Materials Project"}, "ground_state": {"method": "r²SCAN", "program": "our DFT code", "energy_above_hull_meV_per_atom": 0, "magnetic_order_without_4f_moments": "none"}, "notes_on_the_results": {"notes": ["The bands are r²SCAN's, corrected by a fit to HSE06's own levels at 60 k-points. Near the edges the fit misses a point that is left out of it by about 2 meV, on average.", "The bands have a gap of 5.27 eV, against a gap of 4.44 eV in r²SCAN. The 4f electrons of Tm are held in the core. That leaves out their moments, which would scatter the carriers, and their levels, which may lie in the gap and trap them.", "Within 0.3 eV of their bottom, the conduction bands have minima at Γ (one valley).", "These bands leave out spin–orbit coupling, which our DFT code can't give with the PAW files that we made to hold 4f in the core. It would change the coefficient wherever it splits or moves a band's edge. In VASP's r²SCAN, the bands have a gap of 4.42 eV with it, and a gap of 4.45 eV without.", "The sums count the calculated bands' states within 1.2 eV of the band edges, with BoltzTraP2's limit on the Fermi function's argument (fd._FD_XMAX) set to 60. For the second set, our script finds the mean squared velocity at each energy in bins of 0.005 meV, on up to eight randomly shifted k-meshes.", "BoltzTraP2 interpolated the bands from 448 k-points that symmetry leaves distinct, and misses further points near the edges by about 2 meV. The crystal's lattice planes lie up to 8.1 Å apart, so each k-point near a band edge was put on a line of 20 across the zone, at right angles to those planes. As a check, the sums were repeated with lines of half as many, and with a Fourier series that is smoother from one line to the next, each time with other random shifts. That changes the given tables of Seebeck coefficients and conductivities by 1% or less, with a coefficient's size taken as at least 86 μV/K and at most 500.", "The remaining notes are on the crystal's structure and ground state.", "An estimate puts this formula's other structure higher. It rests on a stored DFT result in VASP's r²SCAN, shifted by a fit to the scale of our DFT code's r²SCAN. Only the shift depends on a structure that a learned potential relaxed."]}, "run_times": {"this_property": ["Our DFT code, r²SCAN single point with band energies, 3 runs (7 atoms, 144 k-points): from 6 s (bands at 12 k-points) to 11 s (bands at 123 k-points) on 4 vCPUs (AMD EPYC), summing to 27 s.", "Gaussian-process model of a hybrid's correction to the bands, 3 runs: 1 s each on 4 vCPUs, summing to 3 s.", "Our DFT code, HSE06 single point with band energies, 2 runs (7 atoms, 75 k-points, light settings): 84 s (bands at 20 k-points) and 1.8 min (bands at 28 k-points) on 16 vCPUs (AMD EPYC).", "Our DFT code, r²SCAN single point with band energies, 2 runs (7 atoms, 144 k-points): 4 s (bands at 160 k-points) and 5 s (bands at 161 k-points) on 16 vCPUs (Intel Xeon).", "BoltzTraP2, band interpolation and Boltzmann transport, 3 runs (7 atoms, 4 bands): from 17 s to 22 s (both of those: 448 irreducible k-points) on 4 vCPUs (AMD EPYC), summing to 57 s.", "BoltzTraP2, band interpolation and search for valleys (7 atoms, 4 bands, 133 irreducible k-points): 3 s on 4 vCPUs (AMD EPYC).", "Together these used 60 vCPU-minutes."]}}